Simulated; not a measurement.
{"formula": "Ga4SnSb2Se", "space_group": "I-42m", "property": "phonon spectrum", "method": {"name": "harmonic phonons by finite displacements in r²SCAN+rVV10", "program": "The DFT code for the forces and phonopy 4.13 for the interpolation, with our own scripts for the force constants and sums", "known_error": "In our tests of r²SCAN on insulators without moments, the highest optical frequency at Γ, without any longitudinal shift, was typically 1.3% from the measured one (91 crystals) and the entropy at 298 K 1.2% (62), with nine in ten within about 6 and 4%, but one soft polar mode was 30% too low."}, "notes": ["The force constants are from frozen waves at 4 distinct wavevectors, on a superlattice that is at least 12 Å across.", "The LO–TO splitting is from Born charges and ε∞ found by perturbation theory with r²SCAN.", "The optical frequencies at Γ are without the shift of the longitudinal modes.", "The sums over the modes are given whether or not the crystal survives to each temperature, and leave out anharmonicity and thermal expansion.", "An instability between the calculated wavevectors could be missed, as could a weak one to a uniform strain.", "The Debye temperature is that of a Debye spectrum with the same mean frequency, and can lie far from the usual one, which rests on the sound waves.", "The dispersion's lines are in the reciprocal axes of the conventional cell, and run from Γ up to the wave that doubles the primitive cell. A point with * is interpolated, which is least sure for the lowest branches, and can make a real mode imaginary. At ζ = 0 the longitudinal modes have their shift for that direction.", "Wavevectors q are in the reciprocal axes of the conventional cell.", "The values leave out spin–orbit coupling.", "The remaining notes are on the crystal's structure and ground state.", "The ground state's two gaps alone don't show whether spin–orbit coupling has inverted the bands.", "With spin–orbit coupling a gap in r²SCAN+rVV10 is usually too narrow, unless the bands are inverted, so it needn't be nearer the real one than the gap without."], "caution": "The crystal's structure or ground state is in some doubt; see the notes after the results.", "values": {"has_imaginary_modes": false, "highest_frequency_cm-1": 240, "optical_frequencies_at_gamma_cm-1": [55, 55, 75, 75, 78, 85, 144, 144, 156, 169, 184, 187, 190, 190, 211, 213, 219, 219, 232, 232, 237], "highest_longitudinal_frequency_at_gamma_cm-1": 240, "frequencies_at_zone_boundary_cm-1": {"q = (1/2, 1/2, 0)": [41, 43, 45, 45, 52, 57, 75, 80, 122, 127, 154, 158, 175, 182, 192, 192, 200, 211, 215, 216, 221, 227, 233, 233], "q = (0, 0, 1)": [49, 49, 54, 54, 56, 56, 56, 56, 97, 109, 160, 160, 185, 186, 186, 200, 211, 212, 216, 216, 224, 224, 229, 235], "q = (1/2, 0, 1/2)": [50, 56, 61, 63, 67, 71, 82, 82, 102, 112, 137, 140, 171, 182, 186, 188, 196, 216, 218, 220, 222, 227, 228, 231]}, "dispersion_cm-1": {"(ζ, 0, 0)": {"ζ = 0": [0, 0, 0, 55, 55, 75, 75, 78, 85, 144, 146, 156, 169, 184, 187, 190, 194, 211, 213, 219, 222, 232, 237, 237], "ζ = 1/4*": [30, 36, 49, 61, 66, 66, 68, 81, 86, 138, 140, 150, 175, 178, 184, 191, 201, 203, 216, 220, 224, 229, 234, 234], "ζ = 1/2*": [51, 55, 56, 60, 69, 76, 80, 81, 100, 121, 127, 142, 179, 179, 183, 187, 199, 215, 218, 219, 223, 226, 229, 230], "ζ = 3/4*": [51, 54, 56, 60, 62, 65, 65, 68, 101, 113, 144, 151, 183, 184, 185, 192, 210, 214, 217, 218, 223, 224, 228, 231], "ζ = 1": [49, 49, 54, 54, 56, 56, 56, 56, 97, 109, 160, 160, 185, 186, 186, 200, 211, 212, 216, 216, 224, 224, 229, 235]}, "(ζ, ζ, 0)": {"ζ = 0": [0, 0, 0, 55, 55, 75, 75, 78, 85, 144, 146, 156, 169, 184, 187, 190, 194, 211, 213, 219, 222, 232, 237, 237], "ζ = 1/8*": [18, 24, 39, 56, 64, 68, 70, 79, 86, 141, 144, 153, 173, 181, 182, 196, 197, 206, 215, 219, 224, 231, 234, 236], "ζ = 1/4*": [34, 47, 56, 58, 58, 71, 73, 77, 85, 138, 147, 148, 177, 178, 180, 197, 200, 203, 218, 219, 225, 229, 230, 233], "ζ = 3/8*": [45, 47, 49, 55, 57, 58, 67, 82, 104, 136, 151, 154, 175, 180, 185, 195, 201, 208, 218, 218, 221, 227, 232, 233], "ζ = 1/2": [41, 43, 45, 45, 52, 57, 75, 80, 122, 127, 154, 158, 175, 182, 192, 192, 200, 211, 215, 216, 221, 227, 233, 233]}, "(0, 0, ζ)": {"ζ = 0": [0, 0, 0, 55, 55, 75, 75, 78, 86, 144, 144, 158, 169, 187, 190, 190, 193, 211, 213, 219, 219, 232, 232, 240], "ζ = 1/4*": [14, 14, 26, 56, 56, 72, 72, 74, 81, 146, 146, 153, 174, 190, 190, 190, 192, 214, 214, 219, 219, 231, 231, 240], "ζ = 1/2*": [28, 28, 52, 58, 58, 65, 65, 66, 73, 141, 152, 152, 181, 188, 188, 193, 198, 214, 218, 218, 220, 229, 229, 239], "ζ = 3/4*": [41, 41, 57, 57, 59, 59, 59, 60, 80, 125, 158, 158, 184, 186, 186, 197, 206, 214, 217, 217, 226, 226, 226, 237], "ζ = 1": [49, 49, 54, 54, 56, 56, 56, 56, 97, 109, 160, 160, 185, 186, 186, 200, 211, 212, 216, 216, 224, 224, 229, 235]}}, "density_of_states": {"bin_width_cm-1": 20, "percent_of_modes": [0, 2, 16, 15, 3, 2, 6, 7, 4, 14, 16, 16]}, "mean_frequency_cm-1": 145, "mean_frequency_by_element_cm-1": {"Ga": 158, "Sn": 129, "Sb": 130, "Se": 142}, "debye_temperature_of_the_mean_frequency_K": 279, "widest_gap_cm-1": 9, "branch_groups": [{"branches": 12, "range_cm-1": [0, 160], "kinetic_energy_percent": {"Ga": 37, "Sb": 31, "Sn": 16, "Se": 16}}, {"branches": 12, "range_cm-1": [169, 240], "kinetic_energy_percent": {"Ga": 63, "Sb": 19}}], "zero_point_energy_meV_per_atom": 27.1, "vibrational_free_energy_meV_per_atom": {"50 K": 26, "100 K": 21, "200 K": -3, "298 K": -37, "600 K": -186, "1000 K": -443}, "vibrational_entropy_J_per_K_mol_atoms": {"50 K": 5.9, "100 K": 15.0, "200 K": 28.9, "298 K": 38.2, "600 K": 55.2, "1000 K": 67.8}, "isochoric_heat_capacity_J_per_K_mol_atoms": {"50 K": 9.2, "100 K": 17.2, "200 K": 22.4, "298 K": 23.7, "600 K": 24.6, "1000 K": 24.8}, "isochoric_specific_heat_at_298_K_J_per_g_K": 0.264, "mean_on_site_force_constant_N_per_m": {"Ga": 123, "Sn": 155, "Sb": 156, "Se": 104}, "rms_displacement_along_one_axis_at_298_K_Å": {"Ga": 0.113, "Sn": 0.108, "Sb": 0.103, "Se": 0.099}, "rms_displacement_along_one_axis_at_0_K_Å": {"Ga": 0.046, "Sn": 0.04, "Sb": 0.039, "Se": 0.043}, "rms_displacement_by_axis_at_298_K_Å": {"Ga": {"c": 0.113, "perpendicular to c": 0.113}, "Sn": {"c": 0.109, "perpendicular to c": 0.107}, "Sb": {"c": 0.103, "perpendicular to c": 0.104}, "Se": {"c": 0.097, "perpendicular to c": 0.1}}}, "structure": {"cell": {"a": 6.032, "c": 12.081}, "sites": [["Ga", "8i", 0.2473, 0.2473, 0.3778], ["Sn", "2a", 0, 0, 0], ["Sb", "4d", 0, 0.5, 0.25], ["Se", "2b", 0, 0, 0.5]], "relaxed_in": "r²SCAN+rVV10", "starting_structure": "a calculated one from the Alexandria database"}, "ground_state": {"method": "r²SCAN+rVV10", "program": "dft", "energy_above_hull_meV_per_atom": 47, "magnetic_order": "none"}, "notes_on_the_results": {"notes": ["The zone's boundary is listed only where a wave doubles the cell. The softest mode there has 62% of its kinetic energy on Sb and 38% on Ga, and moves the atoms mostly perpendicular to c.", "The remaining notes are on the crystal's structure and ground state.", "In r²SCAN+rVV10, a gap as narrow as this crystal's is often half the real one, or less."]}, "run_times": {"this_property": ["r²SCAN+rVV10 single point (8 atoms, 256 k-points): 18 s on 4 vCPUs (AMD EPYC).", "r²SCAN+rVV10 single point, 34 runs: from 16 s (8 atoms, 256 k-points) to 68 s (16 atoms, 128 k-points) on 16 vCPUs, summing to 21 min.", "r²SCAN DFPT permittivity and Born charges with their ground state (8 atoms, 200 k-points, further k-points of its own for the field's response): 15 min on 4 vCPUs (AMD EPYC 7R43).", "phonopy, phonon spectrum and thermal properties from given force constants (8 atoms): 2 s on 4 vCPUs (AMD EPYC).", "phonopy, phonon density of states from given force constants (8 atoms): 2 s on 4 vCPUs (AMD EPYC).", "phonopy, phonon dispersion from given force constants (8 atoms): 1 s on 4 vCPUs (AMD EPYC).", "Together these used 6.6 vCPU-hours."]}}